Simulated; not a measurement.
{"formula": "CuMnO3F", "space_group": "C2/m", "property": "magnetic ground state among collinear orders", "method": {"name": "r²SCAN+U (U = 3 eV on Cu and 1.7 eV on Mn)", "program": "dft", "known_error": "On oxides and halides with a U in our tests, it told rightly whether a magnet has a net moment or is an antiferromagnet in 158 of 184, missed measured ordered moments by 0.3 μB on average, and gave an order to 10 of 11 that really have none. Its competing phases and elements may have used one too. Put on one zero, their energies agreed within 0.13 meV per atom in nine of ten, but about one magnetic run in fifty ended in another state."}, "notes": ["The moments are spins alone, and a site's is that within a sphere whose radius is about 0.4 of its atom's shortest bond.", "A label such as O1 counts that element's sites, in the structure's order.", "The polarisation is averaged over about 0.1 eV."], "caution": "Some of these results are doubtful; see the notes after them.", "structure": {"cell": {"a": 8.726, "b": 5.879, "c": 6.038, "beta": 132.34}, "sites": [["Cu", "4e", 0.25, 0.25, 0], ["Mn", "4i", 0.2237, 0, 0.4762], ["O", "4i", 0.0709, 0, 0.8402], ["O", "8j", 0.2241, 0.2533, 0.6697], ["F", "4i", 0.4935, 0, 0.2122]], "relaxed_in": "r²SCAN+U (U = 3 eV on Cu and 1.7 eV on Mn)", "starting_structure": "a calculated one, made by putting other elements into a structure from the Materials Project or the Crystallography Open Database and relaxing it with the learned potential PET-OMat"}, "values": {"magnetic_order": "ferromagnetic", "kind_of_order_is_decided_in_this_method": true, "net_moment_μB_per_formula_unit": 3.0, "magnetisation_T": 0.61, "site_moments_μB": {"Cu": 0.13, "Mn": 2.59, "O1": -0.03, "O2": -0.05}, "spin_polarisation_at_fermi_level_percent": 100, "whole_band_gap_of_the_insulating_spin_eV": 0.54, "list_of_orders": [{"order": "parallel spins", "energy_meV_per_magnetic_atom": 0}, {"order": "spins opposed in all of the Mn–Mn pairs at 2.97 Å and half at 4.18 Å", "energy_meV_per_magnetic_atom": 4.3}, {"order": "spins opposed in all of the Mn–Mn pairs at 2.97 Å and none at 4.18 Å", "energy_meV_per_magnetic_atom": 6.5}, {"order": "spins opposed in half of the Mn–Mn pairs at 2.97 Å and none at 4.18 Å", "energy_meV_per_magnetic_atom": 7.0}]}, "ground_state": {"method": "r²SCAN+U", "program": "dft", "energy_above_hull_meV_per_atom": 159}, "notes_on_the_results": {"notes": ["By their coarse meshes of k-points, the list's energies can be several meV off.", "The crystal's relaxation began in space group Imma with 12 atoms in the primitive cell, and didn't keep that symmetry.", "This is the lowest state found from 19 collinear starts. The list's distances and energies, per Mn, are from rougher runs with fewer k-points, on the structure to which parallel spins first relaxed. With the two compared states relaxed and with the full k-points, the best other state lies 7.6 meV per Mn higher. The list leaves out further states, from +10.1 up.", "Parallel spins gain 14.1 meV per Mn by a distortion that changes the crystal's symmetry, to which an opposed order led, and the comparison allows for that.", "The electrons with a U may settle in several states, and this is the lowest that a search found in this cell.", "It is a half-metal, with its gap in the minority spin.", "The crystal comes out as a metal with its U, which suits insulators: a U favours moments, and an order of charges or orbitals that would open a gap can be missed."]}}